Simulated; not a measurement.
{"formula": "K3SbS4", "space_group": "Cmc2_1", "property": "the electronic and static permittivities, Born charges and optical vibrations at Γ", "method": {"name": "the dielectric response, starting from the crystal as relaxed in RPBE", "program": "our DFT code", "run_in": "RPBE", "as_run": ["Our DFT code calculated the response to a field and the vibrations at Γ by perturbation theory in RPBE, for the relaxed crystal."], "by_quantity": ["birefringence: RPBE, of the electrons alone, at long wavelengths; in size", "refractive index: RPBE, of the electrons alone, at long wavelengths"], "in_general": "Perturbation theory gives the electronic permittivity and, except in most magnets, the Born charges. Where it can't take the ground state's functional, another stands in. Harmonic vibrations give the ions' part. Against measurements, r²SCAN's electronic permittivity was typically 5% off (HSE06's 2%), at worst 31% high or 66% low, and the top frequency 3%. Across 120 crystals, r²SCAN's static permittivity was typically 4% off below 20, and 21% above. Our DFT code gives the electrons' response and force constants. A repeat uses VASP. Our own scripts take slopes where runs give only forces or Berry phases, impose symmetry and sum rules, find the modes, and apply Gonze and Lee's formulas."}, "notes": ["Our DFT code calculated the response to a field and the vibrations at Γ by perturbation theory in RPBE, for the relaxed crystal."], "caution": "Some of these results are doubtful; see the notes after them.", "structure": {"cell": {"a": 11.31, "b": 11.871, "c": 8.035}, "sites": [["K", "4a", 0, 0.1897, 0], ["K", "8b", 0.2163, 0.459, 0.0022], ["Sb", "4a", 0, 0.2583, 0.5009], ["S", "4a", 0, 0.0783, 0.3692], ["S", "4a", 0, 0.4026, 0.2941], ["S", "8b", 0.1717, 0.2756, 0.6696]], "relaxed_in": "RPBE", "starting_structure": "a measured one from the Crystallography Open Database"}, "values": {"electronic_permittivity": 3.41, "static_permittivity": 10.5, "refractive_index": 1.848, "birefringence": 0.013, "lowest_optical_vibration_at_Γ_in_cm⁻¹": -15, "highest_vibration_at_Γ_without_the_longitudinal_shift_in_cm⁻¹": 357, "highest_vibration_at_Γ_with_the_longitudinal_shift_in_cm⁻¹": 367}, "notes_on_the_results": {"notes": ["Electronic permittivity ε∞, with the ions held: 3.43 along a, 3.39 along b and 3.42 along c, with a mean of 3.41. Well below the gap and above the vibrations, the mean gives a refractive index of 1.848, and the birefringence is 0.013.", "Born charges in e, as means over directions: K1 +1.24 (principal values +1.10, +1.12 and +1.49), K2 +1.23 (principal values +1.06, +1.12 and +1.52), Sb +2.67, S1 −1.64 (principal values −2.28, −1.36 and −1.26), S2 −1.62 (principal values −2.26, −1.31 and −1.27), S3 −1.56 (principal values −2.14, −1.31 and −1.24). For a shift and a field along c they are +1.49, +1.12, +2.69, −1.37, −1.91 and −1.57.", "Static permittivity, with the ions free and the cell held: 14.4 along a, 8.29 along b and 8.75 along c, with a mean of 10.5. Of the 7.07 that the ions add to the mean, 2.53 comes from the vibration at 33 cm⁻¹ (kinetic energy 83% K) and 0.65 from that at 63 cm⁻¹ (79% K and 13% Sb). No mean frequency of the polar vibrations is given, since the lowest vibration came out imaginary.", "Optical vibrations at Γ, without the longitudinal shift, run from 15i to 357 cm⁻¹, and number 45. The lowest one's kinetic energy is 76% K and 18% S, and the highest one's 73% S and 27% Sb. With the field that a long polar wave brings, the highest frequency in any direction is 367 cm⁻¹.", "The lowest frequency is too near zero to tell whether the crystal would distort, since for such a vibration a real one under 20 cm⁻¹ can't be told from an imaginary one.", "By site, the lowest vibration's kinetic energy is 56% K1, 21% K2 and 18% S3."], "on_the_method": {"caveats": ["No mean frequency of the polar vibrations is given, since the lowest vibration came out imaginary.", "The lowest frequency is too near zero to tell whether the crystal would distort, since for such a vibration a real one under 20 cm⁻¹ can't be told from an imaginary one."]}}, "run_times": {"this_calculation": ["Our DFT code, RPBE DFPT Γ-point phonons, permittivity and Born charges with their ground state (16 atoms, 32 k-points, 32-point k-mesh for the density and further k-points of its own for the field's response): 38 s on 16 vCPUs (AMD EPYC)."]}}